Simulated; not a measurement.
{"formula": "Ti5Mn4Pd", "space_group": "P4/mmm", "property": "plasma frequency and Fermi velocity", "method": {"name": "r²SCAN", "program": "The DFT code and BoltzTraP2 26.3.1", "known_error": "In our tests on 28 metals, its plasma frequencies missed the measured ones by 13% in the median and were mostly too high, most of all in the magnets Fe and FeSn, at 1.7 and 2.6 times the measured."}, "notes": ["BoltzTraP2 interpolated the bands from 3379 irreducible k-points. The sums over the Fermi surface are at 300 K, without spin–orbit coupling. The plasma frequency is Drude's, unscreened. All electrons are taken to have one mean free path λ, which isn't calculated. Correlations that make electrons heavier are left out.", "These are the figures of the magnetic order that is given, and can change much with that order.", "The remaining notes are on the crystal's structure and ground state.", "r²SCAN can give a metal moments that are too large, or that the real one lacks, and can choose the wrong order."], "caution": "The crystal's structure or ground state is in some doubt; see the notes after the results.", "values": {"plasma_frequency_eV": 3.11, "rms_fermi_velocity_1e5_m_per_s": 3.37, "resistivity_times_mean_free_path_1e-16_ohm_m2": 18.4, "lowest_plasma_frequency_eV": 1.58, "highest_plasma_frequency_eV": 3.64, "resistivity_times_mean_free_path_along_best_axis_1e-16_ohm_m2": 13.4, "resistivity_times_mean_free_path_along_worst_axis_1e-16_ohm_m2": 72.3}, "structure": {"cell": {"a": 3.016, "c": 15.242}, "sites": [["Ti", "1a", 0, 0, 0], ["Ti", "2g", 0, 0, 0.2014], ["Ti", "2g", 0, 0, 0.3876], ["Mn", "2h", 0.5, 0.5, 0.0983], ["Mn", "2h", 0.5, 0.5, 0.2996], ["Pd", "1d", 0.5, 0.5, 0.5]], "relaxed_in": "r²SCAN", "starting_structure": "a calculated one from the Open Quantum Materials Database"}, "ground_state": {"method": "r²SCAN", "program": "dft", "energy_above_hull_meV_per_atom": 0, "magnetic_order": "antiferromagnetic", "kind_of_order_is_decided_in_this_method": false}, "notes_on_the_results": {"notes": ["The plasma frequency is 3.64 eV in the ab plane and 1.58 along c, with a root mean square of 3.11. On their own k-mesh, these sums have 0.45 states per eV and atom at the Fermi level.", "The resistivity times λ is 13.4 × 10⁻¹⁶ Ω m² in the ab plane and 72.3 along c, with a harmonic mean of 18.4.", "The remaining notes are on the crystal's structure and ground state.", "The magnetic order is undecided, since the lowest states are too close to rank with confidence."]}, "run_times": {"this_property": ["r²SCAN single point with band energies, 25 runs (20 atoms, 338 k-points, spin-polarised): from 56 s (bands at 42 k-points) to 2.3 min (bands at 334 k-points) on 16 vCPUs (AMD EPYC), summing to 46 min.", "BoltzTraP2, band interpolation and Boltzmann transport, 5 runs (20 atoms, 32 bands): from 4 s (42 irreducible k-points) to 29 s (1,334 irreducible k-points) on 4 vCPUs (AMD EPYC), summing to 61 s.", "BoltzTraP2, band interpolation and Boltzmann transport (20 atoms, 32 bands, 3,379 irreducible k-points): 79 s on 32 vCPUs (Intel Xeon).", "Together these used 13 vCPU-hours."]}}